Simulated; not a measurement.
{"formula": "Mg2TiPd8", "space_group": "C2/m", "property": "orbital make-up of the electronic states", "method": {"name": "r²SCAN, with Löwdin's projections of the states", "program": "our DFT code", "known_error": "In our tests on 61 crystals, our DFT code and VASP agreed within 0.05 eV on a centre and 1 point on a share nine times in ten, but another choice of orbitals often changes a share by 10 to 60% of itself, and typically moves a centre by 0.1 eV, or by 0.3 for an early metal's d and 0.7 for a metal's p."}, "notes": ["Our DFT code projects the states on free atoms' orbitals, made orthogonal by Löwdin's method, and our own script averages over energy, so counts and shares are approximate.", "A shell's centre is the mean energy of the middle 80% of its filled states, over all its element's atoms, and its marks are the means around their 10% and 90% points. Its count includes its share of the bonds, so a formally empty shell has one too.", "Energies are from the Fermi level, and states are counted down to −12 eV, or −17 for Ti 3d. A shell may have gaps between its marks, so its centre is a mean and needn't be a level. Weight in a distant band can pull a mark far out, and the centre too.", "Densities of states are of both spins, and are converged to about 5%, except beside narrow peaks and in dips. Those at the Fermi level are averaged over about 0.1 eV, so beside a steep edge they take in its tail.", "The rest of the states lies in shells that aren't named, such as most elements' outer s, or in no orbital, as between the atoms. Most metals' empty p shells aren't projected on, so their neighbours' counts and shares take in part of that weight."], "values": {"filled_shells": {"Ti 3d": {"electrons_per_atom": 2.6, "centre_eV": -2.61, "lower_mark_eV": -4.8, "upper_mark_eV": -0.4}, "Pd 4d": {"electrons_per_atom": 9.4, "centre_eV": -2.91, "lower_mark_eV": -4.7, "upper_mark_eV": -1.1}}, "states_at_the_fermi_level_per_eV_per_atom": 0.53, "mean_states_per_eV_per_atom_in_ranges_from_the_fermi_level": {"−1.5 to 0 eV": 0.94, "−0.3 to 0 eV": 0.4, "0 to 0.3 eV": 0.57, "0 to 1.5 eV": 0.58}, "shares_at_the_fermi_level_percent": {"Pd 4d": 42, "Ti 3d": 24, "the rest": 34}, "states_at_the_fermi_level_per_eV_per_atom_of_its_element": {"Ti 3d": 1.4, "Pd 4d": 0.3}}, "structure": {"cell": {"a": 14.036, "b": 3.999, "c": 6.194, "beta": 106.21}, "sites": [["Mg", "4i", 0.2781, 0, 0.3482], ["Ti", "2a", 0, 0, 0], ["Pd", "4i", 0.0929, 0, 0.4498], ["Pd", "4i", 0.1777, 0, 0.9144], ["Pd", "4i", 0.3628, 0, 0.8201], ["Pd", "4i", 0.4588, 0, 0.2715]], "relaxed_in": "r²SCAN", "starting_structure": "a calculated one from the Alexandria database"}, "ground_state": {"method": "r²SCAN", "program": "our DFT code", "energy_above_hull_meV_per_atom": 54, "magnetic_order": "none"}, "notes_on_the_results": {"notes": ["Within 1.5 eV of the Fermi level the density of states, per eV and atom and averaged over about 0.1 eV, is highest (1.71) at the lower end of that range. Within 1.5 eV of the Fermi level it is lowest (0.36) at −0.20 eV."]}, "run_times": {"this_property": ["Our DFT code, r²SCAN single point with density of states (11 atoms, 486 k-points, 3,179-point k-mesh for the density of states): 73 s on 16 vCPUs (AMD EPYC)."]}}